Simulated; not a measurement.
{"material": "amorphous Ta₅₁Al₄₉ oxide", "nominal_atomic_percent": {"Al": 16.28, "O": 66.78, "Ta": 16.94}, "how_its_cells_were_made": "The learned potential PET-MAD-S 1.6 cooled 6 melts of about 102 atoms (starting temperature 3900 to 4300 K) at 85 to 94 K/ps, with its pressure corrected to DFT's, to 45% of their starting temperature, and then to 300 K in a few ps. VASP, in r²SCAN+rVV10 without spin, then relaxed each glass's atoms and volume at 0 K. Springs kept the hot anions from pairing. So fast a quench leaves more disorder than a real glass has, and the composition may really crystallise or unmix.", "cells": 6, "density": {"method": "The volume that VASP's r²SCAN+rVV10 gave after the learned potential's quench.", "known_error": "It was 4% from the measured density (root mean square) in 45 oxide glasses and dense films.", "g_per_cm3": 5.86}, "thermal_conductivity": {"method": "Calculated by the harmonic theory of Allen and Feldman, in r²SCAN+rVV10 without spin, by our plane-wave PAW DFT code. That relaxed each cell's atoms again at its volume, to 0.003 eV/Å, and found its force constants by perturbation theory, at 500 eV and Γ. They were interpolated to 4×4×4 wavevectors, with the long-ranged forces of the Born charges. A mode's diffusivity sums its couplings to the others by the heat flux, and we gave that sum's delta function a Gaussian's standard deviation of 1.2 to 1.3 meV, which is four spacings of the lower half of the modes. The modes have Bose–Einstein statistics, and the structure is frozen at every temperature. Anharmonicity, the long free paths of sound waves, any electrons' heat and a film's interfaces are left out.", "known_error": "It usually reads low, and it failed its check on films. For about 55 bulk oxide glasses at room temperature, it gave a median 0.8 of the measured value, and 0.65 to 1.1 for eight in ten. About a quarter of those were measured as diffusivities, which we multiplied by our own heat capacities. For 19 oxide and nitride films the median was 0.8 too, but that range was 0.5 to 1.6, and it predicted the changes between one laboratory's films no better than assuming none. In–Zn and In–Ga–Zn oxides read 0.45 to 0.75, and no oxide of Hf or Zr could be checked. Other temperatures are nearly unchecked, and the cold values can be much lower still, as Si₃N₄'s was at 100 K.", "numerical_tests": "In tests on three to fourteen oxide cells each, other k-points, a higher cutoff or HSE06 moved the value at 300 K by under 2%. Twice the atoms moved Al₂O₃'s by 2%, and SiO₂'s by −1 ± 8%. VASP's force constants, with our own sum, agreed within 3% in two cells.", "cautions": ["Some of these results are doubtful; see the notes after them."], "at_300_k_w_per_m_k": 0.741, "its_standard_error_over_the_cells": 0.02, "by_cell_at_300_k_w_per_m_k": {"1": 0.782, "2": 0.806, "3": 0.669, "4": 0.768, "5": 0.691, "6": 0.728}, "thermal_diffusivity_at_300_k_mm2_per_s": 0.333, "by_temperature_w_per_m_k": {"100 K": 0.348, "150 K": 0.492, "200 K": 0.599, "250 K": 0.68, "300 K": 0.741, "400 K": 0.822, "500 K": 0.871, "600 K": 0.901}, "notes_on_the_results": {"cautions": ["In cell 2, some interpolated modes away from Γ are imaginary, and are left out."]}}, "minimum_thermal_conductivity": {"method": "Cahill and Pohl's formula, for comparison, with the speeds of sound from Voigt's averages of VASP's r²SCAN+rVV10 elastic constants. For those a learned potential proposed how the ions follow a strain.", "known_error": "For about 75 oxides and nitrides, the value at 300 K was a median 1.0 times the measured one, and 0.7 to 1.6 for eight in ten. Such cells' Young's moduli average about a fifth under the measured ones, so the speeds are probably a tenth low.", "longitudinal_and_transverse_speeds_km_per_s": [4.69, 2.56], "at_300_k_w_per_m_k": 0.9, "at_high_temperature_w_per_m_k": 0.99}, "thermodynamics": {"method": "Our harmonic sums over the same r²SCAN+rVV10 modes of our DFT code, at constant volume.", "known_error": "They weren't checked against measurements. They leave out anharmonicity, expansion, the glass transition and the configurational entropy.", "heat_capacity_j_per_g_k": {"100 K": 0.146, "150 K": 0.224, "200 K": 0.289, "250 K": 0.34, "300 K": 0.38, "400 K": 0.434, "500 K": 0.467, "600 K": 0.488}, "vibrational_entropy_at_300_k_j_per_k_and_mole_of_atoms": 17.5, "zero_point_energy_mev_per_atom": 80.1}, "vibrations": {"method": "Our sums over the same harmonic r²SCAN+rVV10 modes and Allen–Feldman diffusivities of our DFT code, with the cells pooled. A participation ratio is 1 where all atoms share a mode's energy equally.", "known_error": "They weren't checked against measurements. In four cells of various glasses, VASP's wavenumbers agreed within about 5 cm⁻¹ (root mean square). So small a cell describes the lowest band poorly, and overstates a localised mode's participation ratio.", "columns": ["per cent of the modes", "their mean diffusivity in mm²/s", "per cent of the conductivity at 300 K", "their mean participation ratio at Γ", "per cent of the infrared intensity at Γ, by the Born charges of every cell"], "by_wavenumber_per_cm": {"0 to 100": [8.3, 0.543, 19.2, 0.2, 0.5], "100 to 200": [14.1, 0.366, 21.4, 0.33, 2.7], "200 to 300": [15.4, 0.366, 21.7, 0.41, 8.1], "300 to 400": [13.6, 0.307, 14.4, 0.39, 10.2], "400 to 500": [11.7, 0.242, 8.4, 0.31, 11.9], "500 to 600": [10.2, 0.198, 5.1, 0.25, 14.6], "600 to 700": [8.1, 0.214, 3.5, 0.22, 19.9], "700 to 800": [6.8, 0.28, 3.1, 0.21, 17.1], "800 to 900": [5.8, 0.285, 2.1, 0.19, 9.1], "900 to 1000": [4.8, 0.221, 1.1, 0.14, 4.5], "1000 to 1100": [1.1, 0.08, 0.1, 0.04, 1.3], "1100 to 1200": [0.1, 0.015, 0.0, 0.02, 0.2]}}, "dielectric_response": {"method": "Perturbation theory in r²SCAN+rVV10 by our DFT code, on a shifted 2×2×2 mesh, with the ions' part from the harmonic modes at Γ. One soft mode can dominate that part in a cell, so these are medians over every cell.", "known_error": "These weren't themselves checked against measurements. In 356 oxide cells both constants were a median 2% above those of a method in VASP, whose static constant erred by about 25% against measured oxides. That one was 1.6 to 1.8 times too high for five of nine films with much La or Zr, and only 0.4 to 0.6 of the four highest measured constants, those of Nb₂O₅, SrTa₂O₆, LaLuO₃ and a bismuth borate.", "electronic_dielectric_constant": 3.48, "static_dielectric_constant": 12.1, "mean_born_charges_e": {"Al": 3.1, "O": -2.13, "Ta": 5.4}}, "run_times": ["r²SCAN+rVV10 relaxation, perturbation theory with a field and Allen–Feldman sums in our DFT code, 6 runs (102 to 103 atoms): 477 to 513 s each on 16 vCPUs (AMD EPYC)."]}